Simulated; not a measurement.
{"series": "Permittivity and gap: perovskite CaTiO₃ with n times 1 Sr for Ca and 1 Hf for Ti, with its cations in a quasi-random order, stress-free", "what_changes": "the share", "about": "These values are gathered from the members' own records, and the series may have further members that aren't given here. A pair of members is compared in the methods that have both. The methods disagree on it if two put it in opposite orders, each by more than any stated margin, and it's otherwise too close to tell if one is within that margin. Signs are counted likewise. A percentage is null where the mean size is within the margin. Agreement between methods doesn't show that they're right.", "quantities": [{"quantity": "1000 over the mean static permittivity", "methods_and_checks": [{"for": ["n = 0"], "about": "DFT in VASP at 0 K, in small ordered cells, from structures that the learned potential PET-MAD proposed. Each functional has its own relaxations. A ferroelectric cell's permittivity is that of one frozen domain. So a dopant or strain that makes it more polar can lower it here, and yet raise it at room temperature, by bringing the Curie point nearer. No such permittivity has a check against measurements. Of the checks against measurements that bear on such cells, r²SCAN+rVV10 passed 2 and missed 2, as the members' records say. Undoped CaTiO₃'s permittivity in r²SCAN+rVV10 is about 290 to 590 along its axes, against a measured 170 at room temperature (quoted by Železný and others)."}, {"for": ["n = 1 in 8 formula units, Ca₇SrTi₇HfO₂₄", "n = 2 in 8 formula units, Ca₆Sr₂Ti₆Hf₂O₂₄", "n = 4 in 8 formula units, Ca₄Sr₄Ti₄Hf₄O₂₄"], "about": "DFT in VASP at 0 K, in small ordered cells, from structures that the learned potential PET-MAD proposed. Each functional has its own relaxations. A ferroelectric cell's permittivity is that of one frozen domain. So a dopant or strain that makes it more polar can lower it here, and yet raise it at room temperature, by bringing the Curie point nearer. No such permittivity has a check against measurements. Of the checks against measurements that bear on such cells, r²SCAN+rVV10 passed 2 and missed 3, as the members' records say. It missed the check of changes with doping and alloying. A doped cell is one arrangement in one shape of cell, either of which can decide the sign of a change. Undoped CaTiO₃'s permittivity in r²SCAN+rVV10 is about 290 to 590 along its axes, against a measured 170 at room temperature (quoted by Železný and others)."}, {"for": ["n = 6 in 8 formula units, Ca₂Sr₆Ti₂Hf₆O₂₄"], "about": "DFT in VASP at 0 K, in small ordered cells, from structures that the learned potential PET-MAD proposed. Each functional has its own relaxations. A ferroelectric cell's permittivity is that of one frozen domain. So a dopant or strain that makes it more polar can lower it here, and yet raise it at room temperature, by bringing the Curie point nearer. No such permittivity has a check against measurements. Of the checks against measurements that bear on such cells, r²SCAN+rVV10 passed 2 and missed 1, as the members' records say. It missed the check of changes with doping and alloying. A doped cell is one arrangement in one shape of cell, either of which can decide the sign of a change. Undoped CaTiO₃'s permittivity in r²SCAN+rVV10 is about 290 to 590 along its axes, against a measured 170 at room temperature (quoted by Železný and others)."}], "members": [{"member": "n = 0", "note": "In PBEsol a direction is too flat to resolve, so the value may be as low as 0. Its own record lists a doubt.", "r²SCAN+rVV10": 2.0, "PBEsol": 0.2, "LDA": 5.2}, {"member": "n = 1 in 8 formula units, Ca₇SrTi₇HfO₂₄", "note": "By formal charges, its ions' shifts give a polarisation in µC/cm² of 10.4 in r²SCAN+rVV10, 11.2 in PBEsol and 5.9 in the LDA. Its own record lists a doubt.", "r²SCAN+rVV10": 4.9, "PBEsol": 6.6, "LDA": 5.0}, {"member": "n = 2 in 8 formula units, Ca₆Sr₂Ti₆Hf₂O₂₄", "note": "As the cell repeats, its added Sr and Hf atoms form endless rows of sites under 4 Å apart. Its own record lists a doubt."}, {"member": "n = 4 in 8 formula units, Ca₄Sr₄Ti₄Hf₄O₂₄", "note": "As the cell repeats, its added Sr and Hf atoms form an endless network of sites under 4 Å apart. Its own record lists a doubt."}, {"member": "n = 6 in 8 formula units, Ca₂Sr₆Ti₂Hf₆O₂₄", "note": "As the cell repeats, its remaining Ca and Ti atoms form endless rows of sites under 4 Å apart. Its own record lists a doubt."}]}, {"quantity": "the permittivity between fields of ±1 MV/cm along the most polarisable axis", "methods_and_checks": [{"for": ["n = 0"], "about": "DFT in VASP at 0 K, in small ordered cells, from structures that the learned potential PET-MAD proposed. Each functional has its own relaxations. Of the checks against measurements that bear on such cells, r²SCAN+rVV10 passed none and missed 1, as the members' records say."}, {"for": ["n = 1 in 8 formula units, Ca₇SrTi₇HfO₂₄", "n = 2 in 8 formula units, Ca₆Sr₂Ti₆Hf₂O₂₄", "n = 4 in 8 formula units, Ca₄Sr₄Ti₄Hf₄O₂₄"], "about": "DFT in VASP at 0 K, in small ordered cells, from structures that the learned potential PET-MAD proposed. Each functional has its own relaxations. Of the checks against measurements that bear on such cells, r²SCAN+rVV10 passed none and missed 1, as the members' records say. A doped cell is one arrangement in one shape of cell, either of which can decide the sign of a change."}, {"for": ["n = 6 in 8 formula units, Ca₂Sr₆Ti₂Hf₆O₂₄"], "about": "DFT in VASP at 0 K, in small ordered cells, from structures that the learned potential PET-MAD proposed. Each functional has its own relaxations. For such cells it has no check against measurements. A doped cell is one arrangement in one shape of cell, either of which can decide the sign of a change."}], "members": [{"member": "n = 0", "note": "Its own record lists a doubt.", "r²SCAN+rVV10": 191.0, "PBEsol": 208.0, "LDA": 149.0}, {"member": "n = 1 in 8 formula units, Ca₇SrTi₇HfO₂₄", "note": "Its own record lists a doubt.", "r²SCAN+rVV10": 160.0, "PBEsol": 173.0, "LDA": 139.0}, {"member": "n = 2 in 8 formula units, Ca₆Sr₂Ti₆Hf₂O₂₄", "note": "As the cell repeats, its added Sr and Hf atoms form endless rows of sites under 4 Å apart. Its own record lists a doubt."}, {"member": "n = 4 in 8 formula units, Ca₄Sr₄Ti₄Hf₄O₂₄", "note": "As the cell repeats, its added Sr and Hf atoms form an endless network of sites under 4 Å apart. Its own record lists a doubt."}, {"member": "n = 6 in 8 formula units, Ca₂Sr₆Ti₂Hf₆O₂₄", "note": "As the cell repeats, its remaining Ca and Ti atoms form endless rows of sites under 4 Å apart. Its own record lists a doubt."}]}, {"quantity": "the gap, in eV", "methods_and_checks": [{"for": ["n = 0"], "about": "DFT in VASP at 0 K, in small ordered cells, from structures that the learned potential PET-MAD proposed. Each functional has its own relaxations, but for the hybrids and any G₀W₀, which are on the r²SCAN+rVV10 structures. Of the checks against measurements that bear on such cells, HSE06 passed 1 and missed none, as the members' records say."}, {"for": ["n = 1 in 8 formula units, Ca₇SrTi₇HfO₂₄", "n = 2 in 8 formula units, Ca₆Sr₂Ti₆Hf₂O₂₄", "n = 4 in 8 formula units, Ca₄Sr₄Ti₄Hf₄O₂₄", "n = 6 in 8 formula units, Ca₂Sr₆Ti₂Hf₆O₂₄"], "about": "DFT in VASP at 0 K, in small ordered cells, from structures that the learned potential PET-MAD proposed. Each functional has its own relaxations, but for the hybrids and any G₀W₀, which are on the r²SCAN+rVV10 structures. Of the checks against measurements that bear on such cells, HSE06 passed 1 and missed none, as the members' records say. A doped cell is one arrangement in one shape of cell, either of which can decide the sign of a change."}], "members": [{"member": "n = 0", "note": "Its own record lists a doubt.", "r²SCAN+rVV10": 2.84, "PBEsol": 2.43, "LDA": 2.42, "HSE06": 3.97, "dielectric-dependent hybrid": 3.86}, {"member": "n = 1 in 8 formula units, Ca₇SrTi₇HfO₂₄", "note": "Its own record lists a doubt.", "r²SCAN+rVV10": 2.82, "PBEsol": 2.47, "LDA": 2.38, "HSE06": 4.0, "dielectric-dependent hybrid": 4.0}, {"member": "n = 2 in 8 formula units, Ca₆Sr₂Ti₆Hf₂O₂₄", "note": "As the cell repeats, its added Sr and Hf atoms form endless rows of sites under 4 Å apart. Its own record lists a doubt.", "r²SCAN+rVV10": 3.09, "PBEsol": 2.7, "LDA": 2.68, "HSE06": 4.27, "dielectric-dependent hybrid": 4.4}, {"member": "n = 4 in 8 formula units, Ca₄Sr₄Ti₄Hf₄O₂₄", "note": "As the cell repeats, its added Sr and Hf atoms form an endless network of sites under 4 Å apart. Its own record lists a doubt.", "r²SCAN+rVV10": 3.09, "PBEsol": 2.72, "LDA": 2.69, "HSE06": 4.26, "dielectric-dependent hybrid": 4.52}, {"member": "n = 6 in 8 formula units, Ca₂Sr₆Ti₂Hf₆O₂₄", "note": "As the cell repeats, its remaining Ca and Ti atoms form endless rows of sites under 4 Å apart. Its own record lists a doubt.", "r²SCAN+rVV10": 3.52, "PBEsol": 3.13, "LDA": 3.07, "HSE06": 4.7, "dielectric-dependent hybrid": 5.09}], "agreement": {"margin": 0.02, "all methods": {"on_each_member's_sign": {"agree": 5, "disagree": 0}, "on_each_pair's_order": {"agree": 8, "disagree": 1, "too_close_to_tell": 1}}, "PBEsol against r²SCAN+rVV10": {"on_each_member's_sign": {"agree": 5, "disagree": 0}, "on_each_pair's_order": {"agree": 8, "disagree": 0, "too_close_to_tell": 2}, "mean_difference": -0.382, "mean_absolute_difference_as_percent_of_the_mean_size": 12.4, "mean_absolute_difference_in_changes_between_members_as_percent_of_their_mean_size": 8.5}, "LDA against r²SCAN+rVV10": {"on_each_member's_sign": {"agree": 5, "disagree": 0}, "on_each_pair's_order": {"agree": 8, "disagree": 0, "too_close_to_tell": 2}, "mean_difference": -0.424, "mean_absolute_difference_as_percent_of_the_mean_size": 13.8, "mean_absolute_difference_in_changes_between_members_as_percent_of_their_mean_size": 7.9}, "HSE06 against r²SCAN+rVV10": {"on_each_member's_sign": {"agree": 5, "disagree": 0}, "on_each_pair's_order": {"agree": 8, "disagree": 0, "too_close_to_tell": 2}, "mean_difference": 1.17, "mean_absolute_difference_as_percent_of_the_mean_size": 38.0, "mean_absolute_difference_in_changes_between_members_as_percent_of_their_mean_size": 6.7}, "dielectric-dependent hybrid against r²SCAN+rVV10": {"on_each_member's_sign": {"agree": 5, "disagree": 0}, "on_each_pair's_order": {"agree": 8, "disagree": 0, "too_close_to_tell": 2}, "mean_difference": 1.3, "mean_absolute_difference_as_percent_of_the_mean_size": 42.4, "mean_absolute_difference_in_changes_between_members_as_percent_of_their_mean_size": 81.8}}}]}